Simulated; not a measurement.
{"material": "amorphous La₂Si₂O₇", "defect": "interstitial Ag", "method": "These results are calculated by density functional theory, in the hybrid HSE06 unless a key names another functional. The film is modelled by 6 periodic cells, with no surface, which were chosen from 8 for a low energy, a wide gap and few dangling bonds. First the learned potential PET-MAD-S 1.6 quenched them from the melt at about 70 K/ps, with springs to keep hot anions from pairing. r²SCAN then aged each by keeping whichever of over 100 local disturbances lowered it, and r²SCAN+rVV10 relaxed it to zero stress. Plain r²SCAN then relaxed its atoms once more. Each site is a random hollow of a cell. The film only relaxes about the defect, and isn't melted or annealed with it, so an impurity that was there during growth may be bonded otherwise. The search can move the defect by a bond or more, and to another place at each charge. Our plane-wave PAW DFT code relaxed each charge at fixed volume and spin, first in r²SCAN (500 eV) from distorted starts and from the neighbouring charges' structures, and then in HSE06 (450 eV) from the best of those, and at some sites also from the bond that two holes make in the cell with nothing added, at Γ. Spin–orbit coupling and zero-point motion are left out. Charged cells have Kumagai and Oba's correction, and vertical levels that of Gake et al., both in our own code, with the film's dielectric constants from perturbation theory in r²SCAN, at Γ in one to three of its cells. A carrier that is trapped away from the defect gets a point charge of its own, even in a neutral cell. Where such a neutral has one pair and no spin, the defect's point charge is shifted by the dipole of the ions' moves. With a distant carrier the correction is rough, and can be off by more than the error stated below.", "known_error": "In our tests, mostly on vacancies, H and main-group guests in oxides and nitrides, a site's thermodynamic level in HSE06 moved by 0.05 eV in VASP at the same structures (root mean square), by 0.2 in a cell four times as large, and by 0.2 with 60% more starts, which moved a mean of six sites by 0.1. Most hardly moved, and a few by 1 eV or more. Those starts moved HSE06's vertical levels by 0.4 eV, and formation energies in both HSE06 and r²SCAN by 0.2, apart from two sites in Si₃N₄. Where we compared them, HSE06's gaps of such cells lay from about 1.5 eV under measured ones (SiO₂ and AlN) to about 1 over (Nb₂O₅), so whether a level near an edge is in a real film's gap isn't settled.", "check_against_measurements": "In HSE06, eleven vertical levels in amorphous oxides were 0.9 eV from measured absorption, photoemission and detrapping energies (root mean square), which misses our bar of 0.6, though an absorption also has the attraction that these leave out. The error in a change was 1.2 eV, against 2.1 for predicting none. HSE06's thermodynamic levels in two silicate glasses failed against redox potentials in melts: under 80% of pairs were in order, and changes were worse than predicting none. A melt compensates each charge and these cells don't, and the errors follow the defect's charge, by about 1 eV for each unit.", "definitions": "A level is the Fermi level at which two relaxed charges are equal in energy, whatever barrier lies between them. A vertical level keeps the atoms of its first charge, and has no attraction between electron and hole. Each method's edges are its own highest filled and lowest empty levels of the same cell with nothing added. They can be tail states, and they and the film's own traps can lie on the miscoordinated atoms that a fast quench leaves. U is the level at which a charge gains an electron less that at which it loses one. It is given only at sites where every carrier is on or beside the defect, and the spin on the Ag changes in both steps with no bond between anions made or broken, so its mean needn't be the difference of the mean levels. A carrier counts as spread if under about half of it lies in a sphere of 15 atoms' volume. So small a cell can't hold a shallow, hydrogen-like state. A state with no unpaired electron is spin-restricted. Each method has its own state of each charge, which is the lowest that it found before any correction, except that one with a spread carrier has to be 0.7 eV lower to count, and one with a carrier trapped elsewhere 0.5 eV. Charges that weren't tried can be lower, as the film itself can trap further carriers. A bond is any contact within 0.45 Å of the covalent radii's sum that no third atom bridges at over 80°. But two cations, or two anions, that have two N or O neighbours in common count as bonded only if they share a filled orbital near the gap. Formation energies have the Fermi level at the method's own valence edge, and exchange atoms with fcc Ag. They leave out what the glass itself gained, where undoing the defect shows a gain. If the Ag held all the change, its formal valence would be the charge. An atom's spin or share is that in its Voronoi cell. Where a state lists contacts between the film's cations, two that have an N or O neighbour in common appear only if they share a filled orbital near the gap. A real bond can be missing from that list.", "charges_tried": ["+3", "+2", "+1", "0", "−1"], "site": "2 of 6", "place_angstrom": [7.63, 1.56, 5.95], "the_host_cells_atoms_by_number_of_bonds_in_r2scan": {"La": {"6": 3, "7": 6, "8": 11}, "O": {"2": 3, "3": 46, "4": 21}, "Si": {"4": 20}}, "structure_before_relaxing_made_from_the_r2scan_host": {"lattice_angstrom": [[11.827, -0.189, -0.436], [-0.199, 11.083, 0.387], [-0.418, 0.364, 11.994]], "positions_angstrom": {"La1": [1.03, 6.84, 3.81], "La2": [10.43, 5.67, 6.01], "La3": [8.43, 5.66, 9.57], "La4": [3.99, 1.27, 1.88], "La5": [2.91, 9.39, 6.31], "La6": [5.82, 4.3, 0.14], "La7": [7.05, 10.59, 5.03], "La8": [8.84, 6.11, 2.24], "La9": [1.8, 6.75, 9.69], "La10": [2.69, 10.22, 9.88], "La11": [7.77, 9.98, 1.3], "La12": [11.55, 1.12, 1.29], "La13": [2.99, 3.25, 8.86], "La14": [9.23, 2.0, 6.92], "La15": [5.1, 6.84, 8.0], "La16": [2.03, 3.06, 4.61], "La17": [10.99, 10.38, 5.57], "La18": [5.8, 3.87, 4.61], "La19": [10.89, 8.59, 11.68], "La20": [8.29, 9.49, 8.28], "O21": [2.77, 7.09, 5.68], "O22": [8.95, 10.99, 6.29], "O23": [1.11, 5.15, 5.8], "O24": [4.07, 0.0, 7.26], "O25": [2.17, 2.31, 6.85], "O26": [2.13, 4.99, 2.81], "O27": [11.23, 2.18, 9.66], "O28": [1.05, 8.43, 1.99], "O29": [6.11, 4.75, 8.75], "O30": [0.45, 8.97, 9.79], "O31": [10.27, 4.05, 8.0], "O32": [6.45, 2.63, 1.75], "O33": [5.21, 0.39, 9.42], "O34": [1.73, 1.18, 9.04], "O35": [5.89, 10.26, 2.7], "O36": [4.79, 6.58, 1.01], "O37": [1.58, 9.41, 4.34], "O38": [9.56, 0.3, 8.83], "O39": [3.09, 4.09, 12.76], "O40": [-0.1, 6.92, 8.24], "O41": [9.83, 8.36, 1.66], "O42": [7.16, 8.4, 6.33], "O43": [2.78, 8.4, 11.36], "O44": [4.95, 7.71, 3.37], "O45": [5.21, 2.36, 7.78], "O46": [7.23, 3.42, 6.64], "O47": [10.95, 10.37, 3.06], "O48": [11.35, 2.41, 3.29], "O49": [6.78, 0.2, 7.2], "O50": [1.0, 4.36, 9.55], "O51": [6.89, 7.72, 9.32], "O52": [4.47, 0.16, -0.29], "O53": [9.88, 7.75, 9.54], "O54": [4.22, 6.35, 10.51], "O55": [8.41, 6.4, 4.69], "O56": [9.17, 1.73, 11.07], "O57": [7.08, 7.73, 1.85], "O58": [10.85, 7.92, 4.13], "O59": [8.65, 9.45, 3.68], "O60": [6.31, 5.38, 2.65], "O61": [6.08, 6.04, 5.99], "O62": [8.91, 3.49, 2.67], "O63": [4.16, 2.32, 3.9], "O64": [11.52, 1.29, 6.61], "O65": [6.67, 1.3, 11.32], "O66": [3.29, 8.36, 8.47], "O67": [7.57, 3.89, 11.29], "O68": [4.69, 9.82, 4.89], "O69": [1.9, 2.44, 2.27], "O70": [10.53, 5.81, 0.51], "O71": [3.0, 5.49, 7.84], "O72": [7.98, 9.22, 11.2], "O73": [10.54, 4.64, 10.42], "O74": [7.57, 2.56, 9.08], "O75": [4.69, 2.82, 10.55], "O76": [8.45, 6.34, 7.27], "O77": [5.42, 8.64, 11.3], "O78": [10.81, 5.09, 3.42], "O79": [3.41, 9.66, 2.52], "O80": [0.43, 6.75, 11.61], "O81": [10.78, 11.03, 11.55], "O82": [7.37, 1.86, 4.06], "O83": [1.22, 10.73, 7.26], "O84": [10.42, 8.93, 7.3], "O85": [7.2, 6.57, 11.58], "O86": [9.87, 3.5, 5.2], "O87": [1.48, 11.13, 2.13], "O88": [0.69, 4.02, 0.8], "O89": [3.65, 4.54, 5.53], "O90": [8.69, 1.0, 1.83], "Si91": [10.1, 8.98, 3.14], "Si92": [1.76, 9.68, 2.75], "Si93": [4.15, 7.63, 11.54], "Si94": [7.51, 6.82, 5.98], "Si95": [6.5, 3.36, 8.05], "Si96": [2.63, 5.58, 6.24], "Si97": [6.91, 8.04, 10.94], "Si98": [-0.56, 5.61, 12.13], "Si99": [1.21, 1.16, 7.49], "Si100": [10.27, 0.93, 10.11], "Si101": [11.28, 3.74, 9.22], "Si102": [10.29, 3.56, 3.65], "Si103": [7.83, 2.18, 2.52], "Si104": [4.75, 9.32, 3.36], "Si105": [7.74, 2.42, 10.74], "Si106": [2.14, 3.92, 1.61], "Si107": [5.8, 6.87, 2.28], "Si108": [11.1, 8.06, 8.48], "Si109": [5.38, 0.68, 7.8], "Si110": [5.1, 1.28, 10.8], "Ag111": [7.63, 1.56, 5.95]}}, "gap_in_hse06_ev": 5.89, "gap_in_r2scan_ev": 4.62, "levels": [{"charges": "+3/+2", "above_valence_edge_in_hse06_ev": 1.26, "below_conduction_edge_in_hse06_ev": 4.63, "above_valence_edge_in_r2scan_ev": -0.14, "notes_on_hse06": ["Here a carrier lies mainly on the film's atoms beyond the defect's first neighbours at charge +3, in a trap that the film has anyway or that the defect made."]}, {"charges": "+2/+1", "above_valence_edge_in_hse06_ev": 0.94, "below_conduction_edge_in_hse06_ev": 4.96, "above_valence_edge_in_r2scan_ev": 0.35}, {"charges": "+1/0", "above_valence_edge_in_hse06_ev": 4.62, "below_conduction_edge_in_hse06_ev": 1.28, "above_valence_edge_in_r2scan_ev": 3.81}, {"charges": "0/−1", "above_valence_edge_in_hse06_ev": 3.48, "below_conduction_edge_in_hse06_ev": 2.41, "above_valence_edge_in_r2scan_ev": 2.54}, {"charges": "+3/+1", "above_valence_edge_in_hse06_ev": 1.1, "below_conduction_edge_in_hse06_ev": 4.79, "above_valence_edge_in_r2scan_ev": 0.1, "notes_on_hse06": ["Here a carrier lies mainly on the film's atoms beyond the defect's first neighbours at charge +3, in a trap that the film has anyway or that the defect made."]}, {"charges": "+1/−1", "above_valence_edge_in_hse06_ev": 4.05, "below_conduction_edge_in_hse06_ev": 1.84, "above_valence_edge_in_r2scan_ev": 3.17}], "vertical_levels": [{"from_charge": "+2", "to_charge": "+3", "above_valence_edge_in_hse06_ev": -0.77, "below_conduction_edge_in_hse06_ev": 6.66, "notes_on_hse06": ["Here it lies within the valence band."]}, {"from_charge": "+2", "to_charge": "+1", "above_valence_edge_in_hse06_ev": 2.49, "below_conduction_edge_in_hse06_ev": 3.4}, {"from_charge": "+1", "to_charge": "+2", "above_valence_edge_in_hse06_ev": -0.33, "below_conduction_edge_in_hse06_ev": 6.23, "notes_on_hse06": ["Here it lies within the valence band."]}, {"from_charge": "0", "to_charge": "+1", "above_valence_edge_in_hse06_ev": 3.09, "below_conduction_edge_in_hse06_ev": 2.8}, {"from_charge": "0", "to_charge": "−1", "above_valence_edge_in_hse06_ev": 5.5, "below_conduction_edge_in_hse06_ev": 0.39}, {"from_charge": "−1", "to_charge": "0", "above_valence_edge_in_hse06_ev": 1.47, "below_conduction_edge_in_hse06_ev": 4.42}], "u_by_charge_in_hse06_ev": {"+1": 3.68, "0": -1.13}, "gained_by_the_glass_itself_in_r2scan_ev": 0.11, "states_in_hse06": [{"charge": "+3", "unpaired_electrons": 0, "carriers": "some trapped elsewhere in the film", "lowest_of_the_charges_tried_at_fermi_levels": "below 1.10 eV", "formation_energy_in_r2scan_ev": -1.34, "correction_included_in_hse06_ev": 1.6, "bonds_of_the_added_Ag": "O at 2.05, O at 2.12 Å", "new_bonds_between_anions": ["O47–O59 at 1.46 Å"], "trapped_pairs": [{"what": "two holes, in a new bond", "mainly_on": [{"atom": "O47", "from_the_added_atom_angstrom": 6.3, "bonds": "O at 1.46, La at 2.44, La at 2.50 Å"}, {"atom": "O59", "from_the_added_atom_angstrom": 6.0, "bonds": "O at 1.46, Si at 1.70, La at 2.72, La at 3.02 Å"}]}], "other_minima": [{"uncorrected_energy_over_this_in_hse06_ev": 0.75, "unpaired_electrons": 2}, {"uncorrected_energy_over_this_in_hse06_ev": 0.76, "unpaired_electrons": 0, "carriers": "on or beside the defect"}], "unpaired_electrons_tried_in_either_method": [0, 2], "starts": {"HSE06": 3, "r²SCAN": 18}, "largest_force_ev_per_angstrom": 0.034, "relaxed_positions_of_atoms_that_moved_over_0.15_angstrom": {"La1": [0.6, 6.69, 3.28], "La2": [10.75, 5.63, 6.06], "La3": [8.45, 5.67, 9.39], "La4": [4.17, 1.4, 1.81], "La5": [2.75, 9.12, 6.35], "La6": [5.69, 4.3, 0.01], "La7": [6.89, 10.68, 5.23], "La8": [8.64, 5.78, 1.76], "La10": [2.48, 10.17, 9.76], "La11": [7.27, 10.06, 1.19], "La12": [11.24, 0.94, 1.51], "La16": [1.89, 3.14, 4.47], "O21": [3.55, 7.0, 6.05], "O23": [1.3, 5.46, 5.61], "O26": [1.92, 4.8, 2.69], "O28": [0.88, 8.81, 1.92], "O30": [0.38, 8.98, 9.98], "O31": [10.45, 4.07, 7.91], "O33": [4.99, 0.24, 9.55], "O35": [5.76, 10.33, 2.97], "O37": [1.64, 8.55, 4.34], "O38": [9.56, 0.35, 8.99], "O40": [0.02, 7.03, 8.27], "O41": [9.98, 7.58, 2.3], "O44": [4.69, 7.83, 3.16], "O45": [5.3, 2.26, 8.06], "O46": [7.15, 3.28, 6.57], "O47": [10.07, 10.18, 3.27], "O49": [6.79, 0.12, 7.41], "O52": [5.22, -0.02, 0.13], "O55": [8.4, 7.01, 4.44], "O56": [9.31, 1.95, 11.14], "O58": [10.81, 7.86, 4.79], "O59": [8.84, 9.53, 3.72], "O61": [6.33, 6.06, 5.89], "O62": [8.77, 3.41, 2.69], "O65": [6.86, 1.32, 10.97], "O68": [4.59, 9.68, 5.08], "O69": [1.84, 2.22, 2.11], "O72": [8.13, 9.11, 11.4], "O73": [10.56, 4.73, 10.3], "O74": [7.81, 2.82, 9.03], "O75": [4.51, 2.63, 10.74], "O76": [8.69, 6.38, 7.05], "O77": [5.56, 8.68, 11.31], "O78": [10.6, 5.09, 3.43], "O79": [3.15, 10.07, 2.84], "O81": [10.82, 11.14, 11.69], "O82": [7.17, 1.81, 3.99], "O84": [10.47, 9.09, 7.47], "O87": [0.74, 10.96, 3.62], "O88": [0.67, 3.89, 0.6], "O90": [8.51, 0.93, 1.77], "Si91": [9.56, 7.99, 3.8], "Si92": [1.54, 9.64, 3.14], "Si94": [7.63, 6.99, 5.94], "Si96": [2.83, 5.58, 6.22], "Si102": [10.12, 3.55, 3.68], "Si103": [7.68, 2.12, 2.48], "Si104": [4.53, 9.41, 3.5], "Si105": [7.88, 2.56, 10.69], "Si106": [2.04, 3.72, 1.48], "Si109": [5.38, 0.59, 7.98], "Si110": [5.23, 1.2, 10.86], "Ag111": [4.13, 1.11, 5.44]}}, {"charge": "+2", "unpaired_electrons": 1, "carriers": "on or beside the defect", "formation_energy_in_r2scan_ev": -1.49, "correction_included_in_hse06_ev": 0.87, "bonds_of_the_added_Ag": "O at 2.01, O at 2.12, O at 2.23, O at 2.36 Å", "atoms_with_most_spin": [{"atom": "Ag111", "spin": 0.45}, {"atom": "O63", "spin": 0.2, "from_the_added_atom_angstrom": 2.0, "bonds": "Ag at 2.01, La at 2.35, La at 2.44, La at 2.81 Å"}, {"atom": "O25", "spin": 0.15, "from_the_added_atom_angstrom": 2.2, "bonds": "Si at 1.66, Ag at 2.23, La at 2.42, La at 2.67 Å"}], "other_minima": [{"uncorrected_energy_over_this_in_hse06_ev": 3.18, "unpaired_electrons": 1, "carriers": "some trapped elsewhere in the film"}], "unpaired_electrons_tried_in_either_method": [1], "starts": {"HSE06": 2, "r²SCAN": 17}, "largest_force_ev_per_angstrom": 0.024, "relaxed_positions_of_atoms_that_moved_over_0.15_angstrom": {"La1": [0.95, 6.82, 3.21], "La2": [10.65, 6.02, 5.75], "La3": [8.87, 5.76, 9.52], "La4": [3.77, 1.36, 1.66], "La5": [2.7, 9.09, 6.33], "La6": [5.98, 4.29, 0.05], "La9": [1.67, 6.66, 9.76], "La10": [2.59, 10.12, 10.0], "La14": [9.38, 2.22, 7.14], "La16": [1.78, 3.38, 4.46], "La17": [10.8, 10.75, 5.48], "La18": [5.85, 4.04, 4.67], "La19": [10.59, 8.64, 11.6], "O21": [3.64, 7.04, 6.08], "O22": [8.84, 11.31, 6.38], "O23": [1.36, 5.68, 5.56], "O24": [4.0, -0.19, 7.15], "O25": [2.32, 2.16, 6.48], "O26": [2.58, 5.07, 2.96], "O27": [11.55, 1.86, 10.11], "O28": [1.0, 8.71, 1.67], "O29": [5.64, 4.48, 8.56], "O31": [10.28, 3.87, 8.88], "O32": [6.61, 2.74, 1.64], "O33": [5.1, 0.25, 9.42], "O34": [1.92, 1.17, 8.8], "O37": [1.68, 9.0, 4.13], "O38": [9.72, 0.32, 8.86], "O39": [3.39, 4.04, 12.91], "O40": [-0.04, 7.13, 8.12], "O41": [9.68, 8.46, 1.66], "O42": [7.33, 8.36, 6.35], "O43": [2.75, 8.24, 11.41], "O44": [4.87, 7.85, 3.35], "O45": [5.15, 2.1, 7.64], "O48": [11.23, 2.21, 3.53], "O49": [6.64, -0.12, 7.2], "O50": [1.12, 4.2, 9.92], "O51": [7.0, 7.6, 9.32], "O53": [9.82, 8.03, 9.32], "O58": [10.83, 7.7, 3.87], "O59": [8.81, 9.55, 3.88], "O60": [6.35, 5.51, 2.84], "O61": [6.27, 5.96, 6.09], "O62": [8.92, 3.49, 2.87], "O63": [3.85, 2.25, 3.82], "O64": [11.63, 1.49, 6.63], "O66": [3.12, 8.33, 8.59], "O67": [7.58, 3.94, 11.01], "O68": [4.45, 10.03, 4.88], "O69": [1.59, 2.92, 1.96], "O70": [11.07, 5.98, 0.97], "O71": [2.78, 5.44, 7.9], "O73": [11.01, 3.97, 11.45], "O74": [7.42, 2.41, 8.96], "O76": [8.71, 6.24, 7.23], "O77": [5.44, 8.49, 11.25], "O78": [11.03, 4.9, 3.44], "O79": [3.39, 9.82, 2.4], "O80": [-0.58, 6.52, 10.92], "O81": [10.47, 10.94, 11.83], "O82": [7.19, 1.83, 4.0], "O83": [1.13, 10.75, 6.99], "O84": [10.48, 9.13, 7.14], "O85": [7.5, 6.62, 11.66], "O86": [9.99, 3.69, 5.4], "O87": [1.47, 11.33, 2.43], "O88": [1.64, 5.31, 0.61], "O89": [3.68, 4.41, 5.66], "Si94": [7.66, 6.79, 6.04], "Si95": [6.36, 3.2, 7.94], "Si96": [2.84, 5.66, 6.26], "Si98": [-0.39, 5.69, 12.27], "Si99": [1.31, 1.13, 7.31], "Si100": [10.27, 0.86, 10.24], "Si101": [11.49, 3.47, 9.89], "Si102": [10.28, 3.5, 3.82], "Si104": [4.66, 9.47, 3.35], "Si105": [7.69, 2.42, 10.59], "Si106": [2.46, 4.25, 1.57], "Si108": [11.13, 8.28, 8.35], "Si109": [5.31, 0.46, 7.81], "Ag111": [3.85, 0.97, 5.38]}}, {"charge": "+1", "unpaired_electrons": 0, "carriers": "on or beside the defect", "lowest_of_the_charges_tried_at_fermi_levels": "above 1.10 eV and below 4.05 eV", "formation_energy_in_r2scan_ev": -1.14, "correction_included_in_hse06_ev": 0.32, "bonds_of_the_added_Ag": "O at 2.05, O at 2.16 Å", "other_minima": [{"uncorrected_energy_over_this_in_hse06_ev": 0.1, "unpaired_electrons": 0}], "unpaired_electrons_tried_in_either_method": [0, 2], "starts": {"HSE06": 2, "r²SCAN": 16}, "largest_force_ev_per_angstrom": 0.029, "relaxed_positions_of_atoms_that_moved_over_0.15_angstrom": {"La1": [0.95, 6.81, 3.28], "La2": [10.63, 5.99, 5.79], "La3": [8.69, 5.74, 9.5], "La4": [3.82, 1.36, 1.75], "La5": [2.76, 9.24, 6.35], "La6": [5.99, 4.27, 0.04], "La9": [1.66, 6.69, 9.77], "La10": [2.63, 10.14, 10.05], "La14": [9.31, 2.15, 7.15], "La16": [1.89, 3.35, 4.52], "La17": [10.81, 10.74, 5.48], "La18": [5.84, 4.02, 4.67], "La19": [10.61, 8.61, 11.61], "O21": [3.55, 7.1, 6.13], "O22": [8.83, 11.24, 6.37], "O23": [1.34, 5.65, 5.6], "O25": [2.04, 2.54, 6.77], "O26": [2.54, 5.07, 2.95], "O27": [11.51, 1.89, 10.06], "O28": [1.01, 8.7, 1.72], "O31": [10.18, 3.9, 8.89], "O32": [6.61, 2.71, 1.65], "O34": [1.85, 1.08, 8.83], "O36": [4.9, 6.46, 0.99], "O37": [1.68, 9.0, 4.18], "O39": [3.39, 4.03, 12.91], "O40": [-0.06, 7.1, 8.16], "O42": [7.32, 8.39, 6.32], "O43": [2.74, 8.23, 11.44], "O48": [11.26, 2.22, 3.55], "O49": [6.69, 0.06, 7.25], "O50": [1.02, 4.25, 9.91], "O53": [9.79, 8.04, 9.33], "O58": [10.81, 7.72, 3.91], "O59": [8.76, 9.54, 3.82], "O60": [6.39, 5.45, 2.78], "O61": [6.24, 6.0, 6.08], "O62": [8.93, 3.48, 2.88], "O63": [3.98, 2.44, 3.78], "O64": [11.48, 1.37, 6.75], "O66": [3.13, 8.41, 8.61], "O67": [7.66, 3.9, 11.15], "O69": [1.6, 2.88, 1.96], "O70": [11.1, 5.96, 1.0], "O71": [2.83, 5.44, 7.93], "O73": [10.96, 3.99, 11.45], "O74": [7.48, 2.42, 9.04], "O76": [8.68, 6.29, 7.22], "O78": [10.97, 4.93, 3.49], "O80": [-0.57, 6.55, 10.95], "O81": [10.58, 10.92, 11.81], "O82": [7.21, 1.82, 4.01], "O83": [1.21, 11.01, 6.77], "O84": [10.54, 9.13, 7.16], "O85": [7.44, 6.62, 11.56], "O86": [9.98, 3.66, 5.43], "O87": [1.5, 11.32, 2.5], "O88": [1.64, 5.26, 0.58], "Si96": [2.82, 5.68, 6.29], "Si98": [-0.39, 5.69, 12.27], "Si99": [1.22, 1.24, 7.34], "Si100": [10.29, 0.83, 10.26], "Si101": [11.39, 3.51, 9.89], "Si102": [10.29, 3.5, 3.85], "Si106": [2.46, 4.22, 1.57], "Si108": [11.12, 8.26, 8.38], "Ag111": [4.04, 1.11, 5.34]}}, {"charge": "0", "unpaired_electrons": 1, "carriers": "on or beside the defect", "formation_energy_in_r2scan_ev": 2.67, "bonds_of_the_added_Ag": "O at 2.20, O at 2.32, La at 2.98 Å", "atoms_with_most_spin": [{"atom": "Ag111", "spin": 0.37}], "other_minima": [{"uncorrected_energy_over_this_in_hse06_ev": 0.06, "unpaired_electrons": 1}], "unpaired_electrons_tried_in_either_method": [1], "starts": {"HSE06": 2, "r²SCAN": 21}, "largest_force_ev_per_angstrom": 0.036, "relaxed_positions_of_atoms_that_moved_over_0.15_angstrom": {"La18": [5.85, 4.03, 4.62], "O24": [4.2, -0.02, 7.13], "O42": [7.31, 8.43, 6.35], "O63": [4.24, 2.67, 3.73], "O68": [4.8, 9.62, 5.0], "O83": [1.27, 10.67, 7.42], "Ag111": [3.95, 0.92, 5.02]}}, {"charge": "−1", "unpaired_electrons": 0, "carriers": "on or beside the defect", "lowest_of_the_charges_tried_at_fermi_levels": "above 4.05 eV", "formation_energy_in_r2scan_ev": 5.21, "correction_included_in_hse06_ev": -0.09, "bonds_of_the_added_Ag": "O at 2.18, Si at 2.41, La at 3.16 Å", "other_minima": [{"uncorrected_energy_over_this_in_hse06_ev": 0.69, "unpaired_electrons": 0}], "unpaired_electrons_tried_in_either_method": [0], "starts": {"HSE06": 2, "r²SCAN": 25}, "largest_force_ev_per_angstrom": 0.041, "relaxed_positions_of_atoms_that_moved_over_0.15_angstrom": {"La1": [0.9, 6.85, 3.35], "La2": [10.61, 5.91, 5.84], "La3": [8.71, 5.71, 9.49], "La6": [6.0, 4.22, -0.06], "La9": [1.65, 6.66, 9.75], "La10": [2.49, 10.14, 10.19], "La14": [9.17, 2.01, 7.11], "La15": [5.05, 7.06, 8.1], "La16": [1.91, 3.31, 4.45], "La17": [10.88, 10.59, 5.47], "La18": [5.82, 4.03, 4.94], "La19": [10.6, 8.54, 11.63], "O21": [3.5, 7.19, 6.12], "O22": [8.88, 11.16, 6.2], "O23": [1.27, 5.75, 5.6], "O24": [5.28, -1.59, 7.44], "O25": [1.92, 2.61, 6.71], "O26": [2.43, 5.09, 2.86], "O27": [11.49, 1.83, 10.03], "O28": [1.01, 8.69, 1.74], "O29": [6.52, 5.02, 8.91], "O30": [0.33, 9.03, 9.98], "O31": [10.17, 3.83, 8.83], "O33": [4.91, 0.44, 9.14], "O34": [1.89, 1.03, 8.71], "O36": [4.94, 6.35, 0.96], "O37": [1.73, 9.04, 4.18], "O38": [9.68, 0.2, 8.86], "O39": [3.46, 3.99, 12.94], "O42": [7.41, 8.43, 6.19], "O43": [2.77, 8.19, 11.5], "O44": [4.81, 7.7, 3.18], "O45": [5.04, 3.28, 7.59], "O46": [7.4, 3.58, 6.72], "O48": [11.28, 2.28, 3.42], "O49": [7.02, 0.33, 7.36], "O50": [1.01, 4.19, 9.81], "O52": [4.37, 0.2, -0.47], "O53": [9.74, 8.02, 9.38], "O56": [9.09, 1.62, 10.99], "O60": [6.35, 5.39, 2.87], "O61": [6.22, 6.09, 6.14], "O62": [8.88, 3.45, 2.85], "O63": [3.89, 2.25, 3.92], "O65": [6.59, 1.18, 11.13], "O66": [2.77, 8.47, 8.65], "O69": [1.64, 2.84, 1.9], "O70": [11.22, 5.85, 1.02], "O71": [2.82, 5.49, 7.88], "O73": [10.98, 3.93, 11.39], "O74": [7.39, 2.54, 9.03], "O76": [8.71, 6.4, 7.2], "O77": [5.45, 8.48, 11.3], "O78": [10.86, 4.97, 3.5], "O79": [3.41, 9.77, 2.34], "O80": [-0.57, 6.53, 10.94], "O81": [10.57, 10.88, 11.79], "O82": [7.17, 1.86, 4.03], "O83": [1.3, 11.09, 6.63], "O84": [10.57, 9.14, 7.24], "O85": [7.47, 6.57, 11.62], "O86": [9.99, 3.55, 5.4], "O87": [1.53, 11.32, 2.49], "O88": [1.72, 5.14, 0.4], "Si93": [4.18, 7.47, 11.54], "Si95": [6.52, 3.64, 8.07], "Si96": [2.78, 5.77, 6.26], "Si98": [-0.33, 5.62, 12.23], "Si99": [1.2, 1.25, 7.26], "Si100": [10.27, 0.76, 10.22], "Si101": [11.39, 3.44, 9.81], "Si102": [10.26, 3.48, 3.82], "Si106": [2.47, 4.19, 1.5], "Si108": [11.09, 8.23, 8.46], "Si109": [5.44, 0.03, 7.56], "Si110": [5.03, 1.26, 10.57], "Ag111": [4.3, 1.23, 5.8]}}]}